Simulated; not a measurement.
{"formula": "Sr3CaTi4O12", "space_group": "C2", "property": "spontaneous polarisation and its reversal", "method": {"name": "r²SCAN, by the Berry phase along a path from a relaxed non-polar structure, at 0 K", "program": "The DFT code, with our own scripts for that structure, the path, the branch and the barrier", "known_error": "In our tests on 22 ferroelectric phases, the polarisation at 0 K was typically 28% from the one measured at finite temperature and usually too high, by half or more in all five with barriers under 5 meV per atom. At worst it was 6.6 times the measured one in SrBi₂Ta₂O₉ and 3.5 times in Sn₂P₂S₆, or 1.9 and 2.3 times other published values, which we took up only after seeing those misses. No measurement tests the barrier or the field."}, "notes": ["The polarisation is the change from the reference, a non-polar structure halfway to the reversed crystal, on the one branch that the Berry phase follows over 6 points of a path from there to the crystal, which are interpolated and not relaxed. It is the charge that this route carries, and one that moves other atoms, or turns whole molecules, can give another size or the opposite sign.", "The reference was relaxed with its symmetry held, and is given with its own axes, origin and order of sites.", "The shifts of the crystal's sites run from the reference to the crystal, and are measured from the mean of the O atoms.", "The reference is the top of the path. Another route could be easier.", "The ideal field comes from the path's steepest slope of the energy against the polarisation, with the whole crystal turning over at once. Real crystals switch at far lower fields, by moving the walls between domains, if they don't break down first.", "References were sought only in the crystal's primitive cell. An antipolar order that needs a larger cell wasn't tried, and could lie far lower, even below the crystal.", "The remaining notes are on the crystal's structure and ground state.", "The gap in r²SCAN is typically 20 to 30% too narrow, by our tests."], "caution": "Some of these results are doubtful; see the notes after them.", "values": {"spontaneous_polarisation_μC_per_cm2": 16.0, "switching_barrier_upper_bound_meV_per_atom": 7.8, "polar_well_depth_upper_bound_meV_per_atom": 7.8, "ideal_switching_field_upper_bound_MV_per_cm": 10.2, "its_components_along_the_axes_μC_per_cm2": {"b": -16.0}, "quanta_between_branches_μC_per_cm2": {"b": 37.6}, "shifts_along_the_polarisation_Å": {"Sr1": 0.04, "Sr2": 0.03, "Ca": 0.09, "Ti1": 0.06, "Ti2": 0.07, "O1": 0.22, "O2": 0.37, "O3": 0.01, "O4": 0.01, "O5": -0.08, "O6": -0.02, "O7": -0.23}, "reference_band_gap_eV": 2.27, "reference_energy_above_the_crystal_meV_per_atom": 7.8, "reference_structure": {"space_group": "R-3m", "cell": {"a": 5.507, "c": 26.966}, "sites": [["Sr", "3a", 0, 0, 0], ["Sr", "6c", 0, 0, 0.2498], ["Ca", "3b", 0, 0, 0.5], ["Ti", "6c", 0, 0, 0.1254], ["Ti", "6c", 0, 0, 0.3754], ["O", "9d", 0.5, 0, 0.5], ["O", "9e", 0.5, 0, 0], ["O", "18h", 0.1658, 0.8342, 0.5826]]}}, "structure": {"cell": {"a": 9.505, "b": 5.522, "c": 9.495, "beta": 109.28}, "sites": [["Sr", "2a", 0, 0, 0], ["Sr", "4c", 0.2499, 1.0025, 0.7498], ["Ca", "2b", 0, 0.4925, 0.5], ["Ti", "4c", 0.1251, 0.4971, 0.873], ["Ti", "4c", 0.1259, 0.9956, 0.3763], ["O", "2a", 0, 0.4681, 0], ["O", "2b", 0, 0.9411, 0.5], ["O", "4c", 0.0133, 0.2571, 0.7363], ["O", "4c", 0.0134, 0.7553, 0.2415], ["O", "4c", 0.2271, 0.2718, 0.5088], ["O", "4c", 0.2398, 0.761, 0.0085], ["O", "4c", 0.25, 0.5491, 0.7489]], "relaxed_in": "r²SCAN", "starting_structure": "a calculated one from the Materials Project"}, "ground_state": {"method": "r²SCAN", "program": "dft", "energy_above_hull_meV_per_atom": 10, "magnetic_order": "none"}, "notes_on_the_results": {"notes": ["The path has a gap at every point that was calculated.", "The search went on to far references, which take a large shear, or a shift of over 1.2 Å for some atom or 0.56 Å as a root mean square, but any that DFT was given couldn't be relaxed, or changed too far as it relaxed."]}, "run_times": {"this_property": ["r²SCAN relaxation, 3 runs (20 atoms): from 13 s (48 k-points, 8 steps) to 24 s (45 k-points, 15 steps) on 16 vCPUs (AMD EPYC), summing to 51 s.", "r²SCAN relaxation (20 atoms, 36 k-points, 5 steps): 25 s on 4 vCPUs (AMD EPYC).", "r²SCAN single point with band energies (20 atoms, 32 k-points, bands at 78 k-points): 11 s on 16 vCPUs (AMD EPYC).", "r²SCAN single point with band energies (20 atoms, 32 k-points, bands at 5 k-points): 10 s on 4 vCPUs (AMD EPYC).", "r²SCAN single point with Berry-phase polarisation, 6 runs (20 atoms, 144 k-points): 12 to 15 s each on 16 vCPUs (AMD EPYC), summing to 81 s.", "r²SCAN single point (20 atoms, 200 k-points): 21 s on 4 vCPUs (AMD EPYC).", "Together these used 42 vCPU-minutes."]}}